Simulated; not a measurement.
{"formula": "La12Ga5Al", "space_group": "Immm", "property": "Bader charges", "method": {"name": "r²SCAN, with Bader's analysis of the density", "program": "our DFT code", "known_error": "In our tests on over 100 crystals, our DFT code's and VASP's mean charges of an element differed by 0.01 e in the median, and by about 0.3 e at most, in perchlorates, where our DFT code's match a calculation with all the electrons."}, "notes": ["Sites are numbered by element in the order of the structure's list, and are given only where an element's atoms differ by 0.05 e or more.", "A Bader charge is not an oxidation state: in a salt it's usually smaller, and in an alloy it also counts how the atoms share the space.", "Our own script averages the atoms' charges, and gives any maximum of the density on a bond between two like atoms of a non-metal or metalloid to those atoms.", "Electrons between the atoms, as in an electride, count as an atom's unless the density has a maximum there."], "caution": "The crystal's structure or ground state is in some doubt; see the notes after the results.", "structure": {"cell": {"a": 10.117, "b": 10.398, "c": 10.894}, "sites": [["La", "8l", 0, 0.1943, 0.2456], ["La", "8m", 0.2951, 0, 0.3296], ["La", "8n", 0.2697, 0.1721, 0], ["Ga", "2a", 0, 0, 0], ["Ga", "4g", 0, 0.3527, 0], ["Ga", "4j", 0.5, 0, 0.1184], ["Al", "2c", 0.5, 0.5, 0]], "relaxed_in": "r²SCAN", "starting_structure": "a calculated one from the Alexandria database"}, "values": {"mean_charges_e": {"La": 0.83, "Ga": -1.6, "Al": -1.99}, "charges_of_unlike_sites_e": {"La1": 0.68, "La2": 0.9, "La3": 0.92, "Ga1": -1.78, "Ga2": -1.52, "Ga3": -1.58}, "mean_basin_volumes_Å3": {"La": 31.0, "Ga": 31.4, "Al": 44.4}}, "ground_state": {"method": "r²SCAN", "program": "our DFT code", "energy_above_hull_meV_per_atom": 51, "magnetic_order": "ferromagnetic", "kind_of_order_is_decided_in_this_method": false}, "notes_on_the_results": {"notes": ["The remaining notes are on the crystal's structure and ground state.", "The magnetic order is undecided, since the lowest states are too close to rank with confidence. DFT often gives a metal weak moments that the real one lacks, so this one's may not be real."]}, "run_times": {"this_property": ["Our DFT code, r²SCAN single point with Bader charges (18 atoms, 192 k-points, spin-polarised): 61 s on 16 vCPUs (AMD EPYC)."]}}